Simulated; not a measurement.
{"formula": "Ba2SrRuO6", "space_group": "Fm-3m", "property": "magnetic ordering temperature, exchange couplings and magnons", "method": {"name": "r²SCAN linear response, with a classical Monte Carlo", "program": "The DFT code and UppASD 6.0.2"}, "notes": ["These values belong to the calculated collinear order, which may well not be the real one, and another order would have others.", "The spins are turned slightly, with all the electrons free to relax, and the energy is mapped on E = −Σ J e·e over pairs of unit vectors, so a positive J favours parallel spins.", "The Curie–Weiss temperature is much rougher than an ordering temperature, and can have the wrong sign where couplings compete.", "A coupling's neighbours are the number of such pairs that an atom of its first site has, on average.", "The remaining notes are on the crystal's structure and ground state.", "Without a U, r²SCAN can turn an insulating oxide or halide with moments into a metal.", "r²SCAN can give a metal moments that are too large, or that the real one lacks, and can choose the wrong order."], "caution": "Some of these results are doubtful; see the notes after them.", "values": {"curie_temperature_K": 88, "mean_field_temperature_K": 141, "curie_weiss_temperature_K": 141, "model_keeps_the_order": true, "magnon_bandwidth_meV": 67, "mean_spins_with_what_they_induce_μB": {"Ru": 2.0}, "chief_couplings": [{"pair": "Ru–Ru", "distance_Å": 6.04, "neighbours": 12, "J_meV": 4.57}, {"pair": "Ru–Ru", "distance_Å": 8.55, "neighbours": 6, "J_meV": -2.14}, {"pair": "Ru–Ru", "distance_Å": 10.47, "neighbours": 24, "J_meV": -0.23}]}, "structure": {"cell": {"a": 8.546}, "sites": [["Ba", "8c", 0.25, 0.25, 0.25], ["Sr", "4a", 0, 0, 0], ["Ru", "4b", 0.5, 0.5, 0.5], ["O", "24e", 0.2767, 0, 0]], "relaxed_in": "r²SCAN", "starting_structure": "a calculated one from the Alexandria database"}, "ground_state": {"method": "r²SCAN", "program": "dft", "energy_above_hull_meV_per_atom": 14, "magnetic_order": "ferromagnetic"}, "repeats": [{"of": "the spins' linear response", "report": ["It gave no result. No other code that we have gives this response for a metal."]}], "notes_on_the_results": {"notes": ["An oxide or a halide without a gap is often a false metal, whose couplings can be far from the real crystal's.", "In this calculation it is a metal.", "All of one atom's couplings add up to: Ru +36.5 meV. The model fades them out between 12 and 24 Å, and each sum is of the faded ones, though the chief couplings are given whole.", "In the model this order is stable against every small turn, so no spiral, canting or other order lies lower.", "Couplings that oppose this order cancel 35% of those that favour it. The Monte Carlo's figure is sensitive to errors in that share.", "The magnons are from linear spin-wave theory without anisotropy, and the stiffness D of ħω = Dq² is 90 meV Å². That is an exchange stiffness A of 0.46 pJ/m. But the long waves depend too much on distant couplings for that to be given as a value. The higher magnons would be broadened by the electrons' spin flips.", "The response is on a k-mesh of 512 points, with a smearing of 0.1 eV.", "A metal's distant couplings converge slowly. In our test on 142 metals of up to 16 atoms, by the force theorem, a k-mesh 1.5 times as fine, with the couplings faded out by 36 Å, changed the mean-field temperature by a median 1%. It changed those stiffnesses and magnon speeds that we would give as values by a median 3%, and one in ten by over 14%, and it reversed the order's stability against small turns in 9 of the metals.", "The remaining notes are on the crystal's structure and ground state.", "Another structure of this formula, one built by analogy with a form of Ba₂SrOsO₆, in space group I4/m, lies 12 meV per atom below the crystal.", "The Ru ions lie on a symmetry axis and, by a rough count from the net moment, may have their d level partly filled. Uniform strains that split it led to no clearly lower state, but no run started from a Jahn–Teller distortion that alternates from ion to ion. So r²SCAN could have missed a gap that needs such a distortion, or an order of the orbitals or charges.", "The ground state leaves out spin–orbit coupling, which is strong on Ru, and can change or remove the moments, and with them the order and any gap."]}, "run_times": {"this_property": ["r²SCAN single point with exchange couplings (10 atoms, 8×8×8 k-mesh, spin-polarised): 4.3 min on 4 vCPUs (Intel Xeon).", "UppASD, classical Heisenberg Monte Carlo temperature scan with the model's ground state and spin waves (1 spin and 184 couplings per cell, supercells of some thousands of spins): 2.9 min on 2 vCPUs (AMD EPYC).", "Together these used 23 vCPU-minutes."]}}